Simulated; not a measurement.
{"material": "amorphous GeMgO₃ on 4H-SiC", "family": "amorphous insulators on GaN and silicon carbide", "design": {"channel": "4H-SiC", "host": "Ge", "guest": "Mg", "share": 0.5, "nitrogen": 0}, "what": "one periodic stack of amorphous GeMgO₃ and 4H-SiC(0001), with two interfaces", "formula": "Mg22C120Ge22H24O78Si120", "method": "Quenched from the melt with the learned potential PET-MAD, and partly relaxed in r²SCAN with the channel's inner planes held. The barriers use this stack's line-up, HSE06 edges for the channel, and dielectric-dependent PBE0 edges for the vibrating glass. The channel is two mirrored halves, whose backs are capped with hydrogen and face each other across a gap.", "check_against_measurements": {"summary": "Barriers for holes were compared with 18 photoemission values from three groups, mostly of simple oxides on GaN. A change of insulator within one group's values was 0.63 eV off, against 1.03 eV for predicting no change, but among the metal oxides alone it was hardly better than predicting no change. Barriers for electrons failed the same check (1.6 eV off, no better than no change), and oxynitrides, the interface's own dipole and the other properties are unchecked.", "properties": {"barrier for holes": {"bar": "missed, with an error in a change of 0.63 eV, where 0.5 was allowed and predicting no change gives 1.03", "least_change_taken_as_resolved": "0.65 eV"}}, "failed": {"barrier for electrons": "an error in a change of 1.63 eV, against a bar of 0.50 and 1.60 for predicting no change"}}, "known_limit": "Against 12 measured cases on GaN and SiC, ten of this method's conduction edges were within about 0.8 eV, as often high as low. MgO's was about 3 eV too low, and that of an oxide of Al and Ti 1.5 eV too high. So a change in the barrier for electrons between insulators was no better than predicting none.", "caveats": ["By our own rule, a cell is partly crystallised if its cations' strongest Bragg peak is over half a perfect crystal's. Glassy ones have 0.15 to 0.4 of it, and some lie between.", "The hybrid's gaps of these glasses can miss those of real films by about 2 eV either way. Silica's is 9.9 eV against a measured 8.9 (Afanas'ev and Stesmans, 2000), and MgO's barriers on GaN are 2.3 eV for holes and 0.1 for electrons, against a measured 1.2 and 2.8 (Supardan and colleagues, 2019)."], "quench_ps": 13.8, "partly_crystallised": false, "strongest_bragg_peak_of_the_cations": 0.298, "barriers_ev": {"electrons": -0.497, "holes": 3.293}, "r2scan_gap_at_one_k_point_ev": 1.78, "largest_force_left_ev_angstrom": 0.042, "structure_from_learned_potential": {"lattice_angstrom": [[9.228, 5.328, 0.0], [-9.228, 5.328, 0.0], [0.0, 0.0, 44.89]], "sites_fractional": [["Si", 0.0003, 0.5017, 0.6119], ["Si", 0.1701, 0.8369, 0.6111], ["Si", 0.9992, 0.0049, 0.6108], ["Si", 0.1664, 0.3357, 0.6106], ["Si", 0.3325, 0.6731, 0.6121], ["Si", 0.3323, 0.1687, 0.6112], ["Si", 0.5013, 0.5022, 0.6101], ["Si", 0.6657, 0.8348, 0.6092], ["Si", 0.4985, 0.0016, 0.6105], ["Si", 0.6675, 0.3351, 0.6119], ["Si", 0.8332, 0.6678, 0.6104], ["Si", 0.8362, 0.1694, 0.6096], ["C", 0.1664, 0.6686, 0.5969], ["C", 0.3337, 0.0035, 0.5961], ["C", 0.1666, 0.1694, 0.5964], ["C", 0.334, 0.5046, 0.598], ["C", 0.4989, 0.8349, 0.5967], ["C", 0.5002, 0.3352, 0.5971], ["C", 0.6668, 0.6679, 0.5958], ["C", 0.8326, 0.0011, 0.5961], ["C", 0.6673, 0.1679, 0.597], ["C", 0.834, 0.5018, 0.5971], ["C", 0.0011, 0.8366, 0.5979], ["C", 0.0017, 0.3364, 0.5961], ["Si", 0.1665, 0.6669, 0.5549], ["Si", 0.3333, 0.0007, 0.5545], ["Si", 0.1666, 0.167, 0.5545], ["Si", 0.3332, 0.501, 0.5549], ["Si", 0.4993, 0.8334, 0.5545], ["Si", 0.5001, 0.3335, 0.5548], ["Si", 0.6666, 0.6664, 0.5541], ["Si", 0.8333, 0.0002, 0.5542], ["Si", 0.6666, 0.1669, 0.5547], ["Si", 0.8335, 0.5001, 0.5549], ["Si", 0.0005, 0.834, 0.555], ["Si", 0.0004, 0.3341, 0.5544], ["C", 0.1667, 0.5, 0.5405], ["C", 0.3333, 0.8333, 0.5405], ["C", 0.1667, 1.0, 0.5405], ["C", 0.3333, 0.3333, 0.5405], ["C", 0.5, 0.6667, 0.5405], ["C", 0.5, 0.1667, 0.5405], ["C", 0.6667, 0.5, 0.5405], ["C", 0.8333, 0.8333, 0.5405], ["C", 0.6667, 1.0, 0.5405], ["C", 0.8333, 0.3333, 0.5405], ["C", 0.0, 0.6667, 0.5405], ["C", 0.0, 0.1667, 0.5405], ["Si", 0.1667, 0.5, 0.4983], ["Si", 0.3333, 0.8333, 0.4983], ["Si", 0.1667, 1.0, 0.4983], ["Si", 0.3333, 0.3333, 0.4983], ["Si", 0.5, 0.6667, 0.4983], ["Si", 0.5, 0.1667, 0.4983], ["Si", 0.6667, 0.5, 0.4983], ["Si", 0.8333, 0.8333, 0.4983], ["Si", 0.6667, 1.0, 0.4983], ["Si", 0.8333, 0.3333, 0.4983], ["Si", 0.0, 0.6667, 0.4983], ["Si", 0.0, 0.1667, 0.4983], ["C", 0.1667, 0.6667, 0.4842], ["C", 0.3333, 0.0, 0.4842], ["C", 0.1667, 0.1667, 0.4842], ["C", 0.3333, 0.5, 0.4842], ["C", 0.5, 0.8333, 0.4842], ["C", 0.5, 0.3333, 0.4842], ["C", 0.6667, 0.6667, 0.4842], ["C", 0.8333, 0.0, 0.4842], ["C", 0.6667, 0.1667, 0.4842], ["C", 0.8333, 0.5, 0.4842], ["C", 0.0, 0.8333, 0.4842], ["C", 0.0, 0.3333, 0.4842], ["Si", 0.1667, 0.6667, 0.4422], ["Si", 0.3333, 0.0, 0.4422], ["Si", 0.1667, 0.1667, 0.4422], ["Si", 0.3333, 0.5, 0.4422], ["Si", 0.5, 0.8333, 0.4422], ["Si", 0.5, 0.3333, 0.4422], ["Si", 0.6667, 0.6667, 0.4422], ["Si", 0.8333, 0.0, 0.4422], ["Si", 0.6667, 0.1667, 0.4422], ["Si", 0.8333, 0.5, 0.4422], ["Si", 0.0, 0.8333, 0.4422], ["Si", 0.0, 0.3333, 0.4422], ["C", 1.0, 0.5, 0.4283], ["C", 0.1667, 0.8333, 0.4283], ["C", 0.0, 0.0, 0.4283], ["C", 0.1667, 0.3333, 0.4283], ["C", 0.3333, 0.6667, 0.4283], ["C", 0.3333, 0.1667, 0.4283], ["C", 0.5, 0.5, 0.4283], ["C", 0.6667, 0.8333, 0.4283], ["C", 0.5, 1.0, 0.4283], ["C", 0.6667, 0.3333, 0.4283], ["C", 0.8333, 0.6667, 0.4283], ["C", 0.8333, 0.1667, 0.4283], ["Si", 1.0, 0.5, 0.3861], ["Si", 0.1667, 0.8333, 0.3861], ["Si", 0.0, 0.0, 0.3861], ["Si", 0.1667, 0.3333, 0.3861], ["Si", 0.3333, 0.6667, 0.3861], ["Si", 0.3333, 0.1667, 0.3861], ["Si", 0.5, 0.5, 0.3861], ["Si", 0.6667, 0.8333, 0.3861], ["Si", 0.5, 1.0, 0.3861], ["Si", 0.6667, 0.3333, 0.3861], ["Si", 0.8333, 0.6667, 0.3861], ["Si", 0.8333, 0.1667, 0.3861], ["C", 0.1667, 0.6667, 0.3721], ["C", 0.3333, 0.0, 0.3721], ["C", 0.1667, 0.1667, 0.3721], ["C", 0.3333, 0.5, 0.3721], ["C", 0.5, 0.8333, 0.3721], ["C", 0.5, 0.3333, 0.3721], ["C", 0.6667, 0.6667, 0.3721], ["C", 0.8333, 0.0, 0.3721], ["C", 0.6667, 0.1667, 0.3721], ["C", 0.8333, 0.5, 0.3721], ["C", 0.0, 0.8333, 0.3721], ["C", 0.0, 0.3333, 0.3721], ["H", 0.1667, 0.6667, 0.3482], ["H", 0.3333, 0.0, 0.3482], ["H", 0.1667, 0.1667, 0.3482], ["H", 0.3333, 0.5, 0.3482], ["H", 0.5, 0.8333, 0.3482], ["H", 0.5, 0.3333, 0.3482], ["H", 0.6667, 0.6667, 0.3482], ["H", 0.8333, 0.0, 0.3482], ["H", 0.6667, 0.1667, 0.3482], ["H", 0.8333, 0.5, 0.3482], ["H", 0.0, 0.8333, 0.3482], ["H", 0.0, 0.3333, 0.3482], ["Si", 0.0033, 0.5019, 0.0023], ["Si", 0.1675, 0.8373, 0.9997], ["Si", 0.0031, 0.0028, 0.9996], ["Si", 0.1701, 0.3355, 0.0004], ["Si", 0.3316, 0.6653, 0.9996], ["Si", 0.3368, 0.1702, 0.999], ["Si", 0.5081, 0.5036, 0.0002], ["Si", 0.6672, 0.8347, 0.998], ["Si", 0.4994, 0.0009, 0.9976], ["Si", 0.6702, 0.333, 0.0014], ["Si", 0.8333, 0.6676, 0.0014], ["Si", 0.835, 0.1706, 0.0], ["C", 0.1685, 0.6695, 0.0142], ["C", 0.3354, 0.0031, 0.0132], ["C", 0.1709, 0.1701, 0.014], ["C", 0.3378, 0.5019, 0.0134], ["C", 0.4984, 0.8339, 0.0126], ["C", 0.5036, 0.3348, 0.0139], ["C", 0.669, 0.6699, 0.0144], ["C", 0.8345, 0.0028, 0.0129], ["C", 0.6666, 0.1654, 0.0137], ["C", 0.8352, 0.5004, 0.0148], ["C", 0.0001, 0.8344, 0.0142], ["C", 0.003, 0.3349, 0.0146], ["Si", 0.1674, 0.6676, 0.0562], ["Si", 0.3339, 0.0006, 0.0555], ["Si", 0.1675, 0.1672, 0.0559], ["Si", 0.3345, 0.5005, 0.0559], ["Si", 0.4996, 0.8336, 0.0552], ["Si", 0.5003, 0.3332, 0.0561], ["Si", 0.6669, 0.6676, 0.0561], ["Si", 0.8333, 0.0003, 0.0554], ["Si", 0.6661, 0.1657, 0.0559], ["Si", 0.8335, 0.5, 0.0567], ["Si", 1.0, 0.8337, 0.0561], ["Si", 0.0005, 0.3331, 0.0564], ["C", 0.1667, 0.5, 0.07], ["C", 0.3333, 0.8333, 0.07], ["C", 0.1667, 1.0, 0.07], ["C", 0.3333, 0.3333, 0.07], ["C", 0.5, 0.6667, 0.07], ["C", 0.5, 0.1667, 0.07], ["C", 0.6667, 0.5, 0.07], ["C", 0.8333, 0.8333, 0.07], ["C", 0.6667, 1.0, 0.07], ["C", 0.8333, 0.3333, 0.07], ["C", 0.0, 0.6667, 0.07], ["C", 0.0, 0.1667, 0.07], ["Si", 0.1667, 0.5, 0.1122], ["Si", 0.3333, 0.8333, 0.1122], ["Si", 0.1667, 1.0, 0.1122], ["Si", 0.3333, 0.3333, 0.1122], ["Si", 0.5, 0.6667, 0.1122], ["Si", 0.5, 0.1667, 0.1122], ["Si", 0.6667, 0.5, 0.1122], ["Si", 0.8333, 0.8333, 0.1122], ["Si", 0.6667, 1.0, 0.1122], ["Si", 0.8333, 0.3333, 0.1122], ["Si", 0.0, 0.6667, 0.1122], ["Si", 0.0, 0.1667, 0.1122], ["C", 0.1667, 0.6667, 0.1262], ["C", 0.3333, 0.0, 0.1262], ["C", 0.1667, 0.1667, 0.1262], ["C", 0.3333, 0.5, 0.1262], ["C", 0.5, 0.8333, 0.1262], ["C", 0.5, 0.3333, 0.1262], ["C", 0.6667, 0.6667, 0.1262], ["C", 0.8333, 0.0, 0.1262], ["C", 0.6667, 0.1667, 0.1262], ["C", 0.8333, 0.5, 0.1262], ["C", 0.0, 0.8333, 0.1262], ["C", 0.0, 0.3333, 0.1262], ["Si", 0.1667, 0.6667, 0.1683], ["Si", 0.3333, 0.0, 0.1683], ["Si", 0.1667, 0.1667, 0.1683], ["Si", 0.3333, 0.5, 0.1683], ["Si", 0.5, 0.8333, 0.1683], ["Si", 0.5, 0.3333, 0.1683], ["Si", 0.6667, 0.6667, 0.1683], ["Si", 0.8333, 0.0, 0.1683], ["Si", 0.6667, 0.1667, 0.1683], ["Si", 0.8333, 0.5, 0.1683], ["Si", 0.0, 0.8333, 0.1683], ["Si", 0.0, 0.3333, 0.1683], ["C", 1.0, 0.5, 0.1822], ["C", 0.1667, 0.8333, 0.1822], ["C", 0.0, 0.0, 0.1822], ["C", 0.1667, 0.3333, 0.1822], ["C", 0.3333, 0.6667, 0.1822], ["C", 0.3333, 0.1667, 0.1822], ["C", 0.5, 0.5, 0.1822], ["C", 0.6667, 0.8333, 0.1822], ["C", 0.5, 1.0, 0.1822], ["C", 0.6667, 0.3333, 0.1822], ["C", 0.8333, 0.6667, 0.1822], ["C", 0.8333, 0.1667, 0.1822], ["Si", 1.0, 0.5, 0.2244], ["Si", 0.1667, 0.8333, 0.2244], ["Si", 0.0, 0.0, 0.2244], ["Si", 0.1667, 0.3333, 0.2244], ["Si", 0.3333, 0.6667, 0.2244], ["Si", 0.3333, 0.1667, 0.2244], ["Si", 0.5, 0.5, 0.2244], ["Si", 0.6667, 0.8333, 0.2244], ["Si", 0.5, 1.0, 0.2244], ["Si", 0.6667, 0.3333, 0.2244], ["Si", 0.8333, 0.6667, 0.2244], ["Si", 0.8333, 0.1667, 0.2244], ["C", 0.1667, 0.6667, 0.2384], ["C", 0.3333, 0.0, 0.2384], ["C", 0.1667, 0.1667, 0.2384], ["C", 0.3333, 0.5, 0.2384], ["C", 0.5, 0.8333, 0.2384], ["C", 0.5, 0.3333, 0.2384], ["C", 0.6667, 0.6667, 0.2384], ["C", 0.8333, 0.0, 0.2384], ["C", 0.6667, 0.1667, 0.2384], ["C", 0.8333, 0.5, 0.2384], ["C", 0.0, 0.8333, 0.2384], ["C", 0.0, 0.3333, 0.2384], ["H", 0.1667, 0.6667, 0.2622], ["H", 0.3333, 0.0, 0.2622], ["H", 0.1667, 0.1667, 0.2622], ["H", 0.3333, 0.5, 0.2622], ["H", 0.5, 0.8333, 0.2622], ["H", 0.5, 0.3333, 0.2622], ["H", 0.6667, 0.6667, 0.2622], ["H", 0.8333, 0.0, 0.2622], ["H", 0.6667, 0.1667, 0.2622], ["H", 0.8333, 0.5, 0.2622], ["H", 0.0, 0.8333, 0.2622], ["H", 0.0, 0.3333, 0.2622], ["O", 0.3892, 0.1819, 0.8364], ["O", 0.6842, 0.7051, 0.7002], ["O", 0.9653, 0.0497, 0.7478], ["Mg", 0.5859, 0.2431, 0.8212], ["Ge", 0.7118, 0.7981, 0.8993], ["Mg", 0.6309, 0.4631, 0.8802], ["O", 0.8214, 0.0229, 0.6949], ["O", 0.8346, 0.8353, 0.867], ["Ge", 0.6684, 0.1793, 0.7669], ["O", 0.9988, 0.4932, 0.6479], ["O", 0.286, 0.8768, 0.8648], ["O", 0.1258, 0.1267, 0.911], ["Ge", 0.4606, 0.2953, 0.7393], ["Ge", 0.0548, 0.5006, 0.8471], ["O", 0.1145, 0.0034, 0.8572], ["O", 0.3173, 0.6538, 0.9622], ["O", 0.4856, 0.994, 0.6469], ["Mg", 0.3383, 0.4919, 0.7666], ["Mg", 0.0047, 0.6755, 0.9419], ["O", 0.3438, 0.1767, 0.9621], ["O", 0.072, 0.2354, 0.8019], ["O", 0.0099, 0.3559, 0.9217], ["O", 0.8357, 0.4937, 0.9224], ["O", 0.7059, 0.6374, 0.9104], ["Ge", 0.6684, 0.6749, 0.6614], ["O", 0.4888, 0.8671, 0.6986], ["O", 0.3559, 0.0855, 0.9026], ["Ge", 0.6616, 0.025, 0.7044], ["Ge", 0.2998, 0.0589, 0.8659], ["Ge", 0.5289, 0.5939, 0.7233], ["O", 0.5116, 0.5137, 0.6479], ["O", 0.0004, 0.0208, 0.6474], ["O", 0.486, 0.1523, 0.7538], ["Mg", 0.4988, 0.8302, 0.9423], ["O", 0.1652, 0.659, 0.9156], ["O", 0.8441, 0.1934, 0.9632], ["Ge", 0.3375, 0.8463, 0.6717], ["Mg", 0.3293, 0.3303, 0.6754], ["Ge", 0.1784, 0.4999, 0.9377], ["O", 0.0033, 0.6268, 0.8602], ["O", 0.6811, 0.3351, 0.9639], ["O", 0.69, 0.6209, 0.8092], ["Mg", 0.8654, 0.7846, 0.8259], ["Mg", 0.2813, 0.2445, 0.8053], ["Ge", 0.1346, 0.7472, 0.886], ["O", 0.4439, 0.2777, 0.7015], ["O", 0.3038, 0.4811, 0.9156], ["O", 0.3315, 0.1732, 0.6475], ["O", 0.0288, 0.4872, 0.8084], ["O", 0.2791, 0.8684, 0.8036], ["O", 0.1416, 0.4257, 0.755], ["O", 0.6624, 0.8224, 0.6459], ["O", 0.6832, 0.3262, 0.8586], ["Mg", 0.3974, 0.952, 0.7327], ["Mg", 0.3526, 0.3454, 0.9361], ["O", 0.528, 0.5592, 0.8613], ["O", 0.3697, 0.4707, 0.8088], ["Ge", 0.6806, 0.5099, 0.9408], ["O", 0.8521, 0.1759, 0.6461], ["O", 0.7192, 0.2066, 0.9118], ["O", 0.5405, 0.3657, 0.918], ["O", 0.1887, 0.6953, 0.6975], ["Mg", 0.3419, 0.7848, 0.8317], ["Mg", 0.1808, 0.0103, 0.9396], ["O", 0.3197, 0.2918, 0.7606], ["Ge", 0.9867, 0.0594, 0.7852], ["Mg", 0.1637, 0.9995, 0.6746], ["Mg", 0.161, 0.5146, 0.6754], ["Ge", 0.1372, 0.8593, 0.7849], ["O", 0.6683, 0.3274, 0.6476], ["O", 0.9502, 0.3276, 0.8621], ["O", 0.9566, 0.7394, 0.793], ["O", 0.0151, 0.8411, 0.7008], ["O", 0.0198, 0.0157, 0.9641], ["O", 0.7083, 0.0569, 0.8585], ["Mg", 0.9871, 0.1502, 0.9384], ["Mg", 0.8883, 0.9056, 0.7145], ["O", 0.1303, 0.0258, 0.7945], ["Mg", 0.5121, 0.1701, 0.9335], ["O", 0.8271, 0.6511, 0.9647], ["O", 0.1851, 0.8472, 0.6474], ["O", 0.4987, 0.0031, 0.9608], ["O", 0.1738, 0.344, 0.9633], ["Ge", 0.0639, 0.7271, 0.7188], ["O", 0.1269, 0.159, 0.6937], ["O", 0.6739, 0.1885, 0.696], ["O", 0.8576, 0.228, 0.7678], ["O", 0.6552, 0.8278, 0.9626], ["O", 0.5012, 0.6727, 0.754], ["O", 0.1671, 0.3355, 0.6476], ["O", 0.8551, 0.965, 0.9127], ["O", 0.5241, 0.4976, 0.9636], ["Ge", 0.8503, 0.3436, 0.9391], ["O", 0.8178, 0.6683, 0.6473], ["O", 0.6181, 0.0783, 0.8041], ["O", 0.5372, 0.7898, 0.8262], ["O", 0.5431, 0.7864, 0.9007], ["O", 0.5985, 0.4845, 0.7425], ["Ge", 0.9919, 0.1699, 0.6702], ["O", 0.1586, 0.8402, 0.9638], ["Mg", 0.5024, 0.173, 0.6731], ["Ge", 0.6826, 0.9758, 0.823], ["Ge", 0.0039, 0.9713, 0.8898], ["Mg", 0.787, 0.553, 0.7703], ["O", 0.3245, 0.6847, 0.6492], ["Ge", 0.7667, 0.2344, 0.8736], ["Mg", 0.3896, 0.6001, 0.8823], ["O", 0.3658, 0.4917, 0.704], ["O", 0.0526, 0.8342, 0.9067], ["O", 0.0056, 0.32, 0.6934], ["O", 0.1894, 0.8521, 0.7477], ["O", 0.9243, 0.585, 0.737], ["O", 0.6216, 0.0194, 0.7446], ["Ge", 0.5326, 0.603, 0.8234], ["Ge", 0.0191, 0.3572, 0.7836], ["O", 0.3341, 0.9882, 0.6934], ["Mg", 0.8348, 0.332, 0.6711], ["Mg", 0.0902, 0.2582, 0.7271], ["O", 0.83, 0.9555, 0.8089], ["O", 0.6949, 0.3431, 0.7852], ["O", 0.0075, 0.5033, 0.965], ["O", 0.2423, 0.5982, 0.8541]]}, "structure_after_r2scan": {"lattice_angstrom": [[9.228, 5.328, 0.0], [-9.228, 5.328, 0.0], [0.0, 0.0, 44.89]], "sites_fractional": [["Si", 0.998, 0.5, 0.6112], ["Si", 0.1692, 0.8352, 0.6108], ["Si", 0.999, 0.0033, 0.6106], ["Si", 0.1658, 0.3342, 0.6103], ["Si", 0.3313, 0.6709, 0.6116], ["Si", 0.3316, 0.1676, 0.6114], ["Si", 0.5001, 0.5006, 0.6102], ["Si", 0.6653, 0.8338, 0.6093], ["Si", 0.4978, 0.9998, 0.6102], ["Si", 0.666, 0.3331, 0.6116], ["Si", 0.8326, 0.6664, 0.6102], ["Si", 0.8351, 0.1673, 0.6092], ["C", 0.1653, 0.6671, 0.5967], ["C", 0.3331, 0.0025, 0.5962], ["C", 0.1662, 0.1682, 0.5965], ["C", 0.3334, 0.5029, 0.598], ["C", 0.4986, 0.8335, 0.5966], ["C", 0.4991, 0.334, 0.5972], ["C", 0.6659, 0.6667, 0.596], ["C", 0.8321, 0.9994, 0.5961], ["C", 0.6666, 0.1664, 0.5969], ["C", 0.8322, 0.5003, 0.5969], ["C", 0.0004, 0.8351, 0.5979], ["C", 0.0009, 0.3349, 0.596], ["Si", 0.1664, 0.6666, 0.5547], ["Si", 0.3332, 0.0007, 0.5545], ["Si", 0.1666, 0.1668, 0.5545], ["Si", 0.3331, 0.5006, 0.5549], ["Si", 0.4993, 0.8331, 0.5545], ["Si", 0.4998, 0.3333, 0.5548], ["Si", 0.6663, 0.6662, 0.5541], ["Si", 0.8332, 0.9998, 0.5542], ["Si", 0.6665, 0.1666, 0.5547], ["Si", 0.8331, 0.4999, 0.5548], ["Si", 0.0004, 0.8337, 0.5549], ["Si", 0.0003, 0.3338, 0.5543], ["C", 0.1667, 0.5, 0.5405], ["C", 0.3333, 0.8333, 0.5405], ["C", 0.1667, 1.0, 0.5405], ["C", 0.3333, 0.3333, 0.5405], ["C", 0.5, 0.6667, 0.5405], ["C", 0.5, 0.1667, 0.5405], ["C", 0.6667, 0.5, 0.5405], ["C", 0.8333, 0.8333, 0.5405], ["C", 0.6667, 1.0, 0.5405], ["C", 0.8333, 0.3333, 0.5405], ["C", 0.0, 0.6667, 0.5405], ["C", 0.0, 0.1667, 0.5405], ["Si", 0.1667, 0.5, 0.4983], ["Si", 0.3333, 0.8333, 0.4983], ["Si", 0.1667, 1.0, 0.4983], ["Si", 0.3333, 0.3333, 0.4983], ["Si", 0.5, 0.6667, 0.4983], ["Si", 0.5, 0.1667, 0.4983], ["Si", 0.6667, 0.5, 0.4983], ["Si", 0.8333, 0.8333, 0.4983], ["Si", 0.6667, 1.0, 0.4983], ["Si", 0.8333, 0.3333, 0.4983], ["Si", 0.0, 0.6667, 0.4983], ["Si", 0.0, 0.1667, 0.4983], ["C", 0.1667, 0.6667, 0.4842], ["C", 0.3333, 0.0, 0.4842], ["C", 0.1667, 0.1667, 0.4842], ["C", 0.3333, 0.5, 0.4842], ["C", 0.5, 0.8333, 0.4842], ["C", 0.5, 0.3333, 0.4842], ["C", 0.6667, 0.6667, 0.4842], ["C", 0.8333, 0.0, 0.4842], ["C", 0.6667, 0.1667, 0.4842], ["C", 0.8333, 0.5, 0.4842], ["C", 0.0, 0.8333, 0.4842], ["C", 0.0, 0.3333, 0.4842], ["Si", 0.1667, 0.6667, 0.4422], ["Si", 0.3333, 0.0, 0.4422], ["Si", 0.1667, 0.1667, 0.4422], ["Si", 0.3333, 0.5, 0.4422], ["Si", 0.5, 0.8333, 0.4422], ["Si", 0.5, 0.3333, 0.4422], ["Si", 0.6667, 0.6667, 0.4422], ["Si", 0.8333, 0.0, 0.4422], ["Si", 0.6667, 0.1667, 0.4422], ["Si", 0.8333, 0.5, 0.4422], ["Si", 0.0, 0.8333, 0.4422], ["Si", 0.0, 0.3333, 0.4422], ["C", 1.0, 0.5, 0.4283], ["C", 0.1667, 0.8333, 0.4283], ["C", 0.0, 0.0, 0.4283], ["C", 0.1667, 0.3333, 0.4283], ["C", 0.3333, 0.6667, 0.4283], ["C", 0.3333, 0.1667, 0.4283], ["C", 0.5, 0.5, 0.4283], ["C", 0.6667, 0.8333, 0.4283], ["C", 0.5, 1.0, 0.4283], ["C", 0.6667, 0.3333, 0.4283], ["C", 0.8333, 0.6667, 0.4283], ["C", 0.8333, 0.1667, 0.4283], ["Si", 1.0, 0.5, 0.3861], ["Si", 0.1667, 0.8333, 0.3861], ["Si", 0.0, 0.0, 0.3861], ["Si", 0.1667, 0.3333, 0.3861], ["Si", 0.3333, 0.6667, 0.3861], ["Si", 0.3333, 0.1667, 0.3861], ["Si", 0.5, 0.5, 0.3861], ["Si", 0.6667, 0.8333, 0.3861], ["Si", 0.5, 1.0, 0.3861], ["Si", 0.6667, 0.3333, 0.3861], ["Si", 0.8333, 0.6667, 0.3861], ["Si", 0.8333, 0.1667, 0.3861], ["C", 0.1667, 0.6667, 0.3721], ["C", 0.3333, 0.0, 0.3721], ["C", 0.1667, 0.1667, 0.3721], ["C", 0.3333, 0.5, 0.3721], ["C", 0.5, 0.8333, 0.3721], ["C", 0.5, 0.3333, 0.3721], ["C", 0.6667, 0.6667, 0.3721], ["C", 0.8333, 0.0, 0.3721], ["C", 0.6667, 0.1667, 0.3721], ["C", 0.8333, 0.5, 0.3721], ["C", 0.0, 0.8333, 0.3721], ["C", 0.0, 0.3333, 0.3721], ["H", 0.1667, 0.6667, 0.3482], ["H", 0.3333, 0.0, 0.3482], ["H", 0.1667, 0.1667, 0.3482], ["H", 0.3333, 0.5, 0.3482], ["H", 0.5, 0.8333, 0.3482], ["H", 0.5, 0.3333, 0.3482], ["H", 0.6667, 0.6667, 0.3482], ["H", 0.8333, 0.0, 0.3482], ["H", 0.6667, 0.1667, 0.3482], ["H", 0.8333, 0.5, 0.3482], ["H", 0.0, 0.8333, 0.3482], ["H", 0.0, 0.3333, 0.3482], ["Si", 0.0012, 0.4986, 0.0022], ["Si", 0.1653, 0.8338, 0.9996], ["Si", 0.0011, 0.9997, 0.9996], ["Si", 0.1679, 0.3322, 0.0006], ["Si", 0.3294, 0.6617, 0.9996], ["Si", 0.3345, 0.1665, 0.9992], ["Si", 0.5061, 0.5004, 0.0001], ["Si", 0.6654, 0.8315, 0.9978], ["Si", 0.4974, 0.9975, 0.9977], ["Si", 0.6682, 0.3301, 0.0015], ["Si", 0.8314, 0.6644, 0.0011], ["Si", 0.8332, 0.1675, 0.0002], ["C", 0.1667, 0.6666, 0.014], ["C", 0.3334, 0.9998, 0.0132], ["C", 0.1687, 0.1669, 0.014], ["C", 0.3361, 0.499, 0.0133], ["C", 0.497, 0.8309, 0.0125], ["C", 0.5016, 0.3319, 0.0139], ["C", 0.6675, 0.6673, 0.0141], ["C", 0.8327, 0.9997, 0.0128], ["C", 0.6649, 0.1628, 0.0137], ["C", 0.8336, 0.4979, 0.0147], ["C", 0.9983, 0.8316, 0.014], ["C", 0.0012, 0.3322, 0.0146], ["Si", 0.167, 0.6672, 0.0561], ["Si", 0.3334, 1.0, 0.0555], ["Si", 0.1672, 0.1667, 0.0559], ["Si", 0.3343, 0.5, 0.0559], ["Si", 0.4991, 0.8329, 0.0552], ["Si", 0.5, 0.3327, 0.0561], ["Si", 0.6668, 0.6672, 0.056], ["Si", 0.8329, 0.9997, 0.0554], ["Si", 0.6658, 0.1652, 0.0559], ["Si", 0.8333, 0.4996, 0.0566], ["Si", 0.9994, 0.8331, 0.056], ["Si", 0.0002, 0.3327, 0.0564], ["C", 0.1667, 0.5, 0.07], ["C", 0.3333, 0.8333, 0.07], ["C", 0.1667, 1.0, 0.07], ["C", 0.3333, 0.3333, 0.07], ["C", 0.5, 0.6667, 0.07], ["C", 0.5, 0.1667, 0.07], ["C", 0.6667, 0.5, 0.07], ["C", 0.8333, 0.8333, 0.07], ["C", 0.6667, 1.0, 0.07], ["C", 0.8333, 0.3333, 0.07], ["C", 0.0, 0.6667, 0.07], ["C", 0.0, 0.1667, 0.07], ["Si", 0.1667, 0.5, 0.1122], ["Si", 0.3333, 0.8333, 0.1122], ["Si", 0.1667, 1.0, 0.1122], ["Si", 0.3333, 0.3333, 0.1122], ["Si", 0.5, 0.6667, 0.1122], ["Si", 0.5, 0.1667, 0.1122], ["Si", 0.6667, 0.5, 0.1122], ["Si", 0.8333, 0.8333, 0.1122], ["Si", 0.6667, 1.0, 0.1122], ["Si", 0.8333, 0.3333, 0.1122], ["Si", 0.0, 0.6667, 0.1122], ["Si", 0.0, 0.1667, 0.1122], ["C", 0.1667, 0.6667, 0.1262], ["C", 0.3333, 0.0, 0.1262], ["C", 0.1667, 0.1667, 0.1262], ["C", 0.3333, 0.5, 0.1262], ["C", 0.5, 0.8333, 0.1262], ["C", 0.5, 0.3333, 0.1262], ["C", 0.6667, 0.6667, 0.1262], ["C", 0.8333, 0.0, 0.1262], ["C", 0.6667, 0.1667, 0.1262], ["C", 0.8333, 0.5, 0.1262], ["C", 0.0, 0.8333, 0.1262], ["C", 0.0, 0.3333, 0.1262], ["Si", 0.1667, 0.6667, 0.1683], ["Si", 0.3333, 0.0, 0.1683], ["Si", 0.1667, 0.1667, 0.1683], ["Si", 0.3333, 0.5, 0.1683], ["Si", 0.5, 0.8333, 0.1683], ["Si", 0.5, 0.3333, 0.1683], ["Si", 0.6667, 0.6667, 0.1683], ["Si", 0.8333, 0.0, 0.1683], ["Si", 0.6667, 0.1667, 0.1683], ["Si", 0.8333, 0.5, 0.1683], ["Si", 0.0, 0.8333, 0.1683], ["Si", 0.0, 0.3333, 0.1683], ["C", 1.0, 0.5, 0.1822], ["C", 0.1667, 0.8333, 0.1822], ["C", 0.0, 0.0, 0.1822], ["C", 0.1667, 0.3333, 0.1822], ["C", 0.3333, 0.6667, 0.1822], ["C", 0.3333, 0.1667, 0.1822], ["C", 0.5, 0.5, 0.1822], ["C", 0.6667, 0.8333, 0.1822], ["C", 0.5, 1.0, 0.1822], ["C", 0.6667, 0.3333, 0.1822], ["C", 0.8333, 0.6667, 0.1822], ["C", 0.8333, 0.1667, 0.1822], ["Si", 1.0, 0.5, 0.2244], ["Si", 0.1667, 0.8333, 0.2244], ["Si", 0.0, 0.0, 0.2244], ["Si", 0.1667, 0.3333, 0.2244], ["Si", 0.3333, 0.6667, 0.2244], ["Si", 0.3333, 0.1667, 0.2244], ["Si", 0.5, 0.5, 0.2244], ["Si", 0.6667, 0.8333, 0.2244], ["Si", 0.5, 1.0, 0.2244], ["Si", 0.6667, 0.3333, 0.2244], ["Si", 0.8333, 0.6667, 0.2244], ["Si", 0.8333, 0.1667, 0.2244], ["C", 0.1667, 0.6667, 0.2384], ["C", 0.3333, 0.0, 0.2384], ["C", 0.1667, 0.1667, 0.2384], ["C", 0.3333, 0.5, 0.2384], ["C", 0.5, 0.8333, 0.2384], ["C", 0.5, 0.3333, 0.2384], ["C", 0.6667, 0.6667, 0.2384], ["C", 0.8333, 0.0, 0.2384], ["C", 0.6667, 0.1667, 0.2384], ["C", 0.8333, 0.5, 0.2384], ["C", 0.0, 0.8333, 0.2384], ["C", 0.0, 0.3333, 0.2384], ["H", 0.1667, 0.6667, 0.2622], ["H", 0.3333, 0.0, 0.2622], ["H", 0.1667, 0.1667, 0.2622], ["H", 0.3333, 0.5, 0.2622], ["H", 0.5, 0.8333, 0.2622], ["H", 0.5, 0.3333, 0.2622], ["H", 0.6667, 0.6667, 0.2622], ["H", 0.8333, 0.0, 0.2622], ["H", 0.6667, 0.1667, 0.2622], ["H", 0.8333, 0.5, 0.2622], ["H", 0.0, 0.8333, 0.2622], ["H", 0.0, 0.3333, 0.2622], ["O", 0.3865, 0.1673, 0.8365], ["O", 0.6929, 0.7044, 0.7001], ["O", 0.9523, 0.0255, 0.7492], ["Mg", 0.5846, 0.2296, 0.8206], ["Ge", 0.7071, 0.7877, 0.9], ["Mg", 0.6244, 0.4486, 0.8801], ["O", 0.8278, 0.027, 0.6967], ["O", 0.8286, 0.8221, 0.8674], ["Ge", 0.6735, 0.1653, 0.7667], ["O", 0.9924, 0.4903, 0.6471], ["O", 0.2792, 0.8622, 0.8644], ["O", 0.1201, 0.1158, 0.9103], ["Ge", 0.4713, 0.2865, 0.7397], ["Ge", 0.0497, 0.4856, 0.8473], ["O", 0.1103, 0.9901, 0.8572], ["O", 0.3139, 0.6474, 0.9621], ["O", 0.4846, 0.9901, 0.6466], ["Mg", 0.3405, 0.4754, 0.7631], ["Mg", 0.0015, 0.6676, 0.942], ["O", 0.3398, 0.1707, 0.9622], ["O", 0.065, 0.2177, 0.8025], ["O", 0.0066, 0.349, 0.9215], ["O", 0.8316, 0.4845, 0.9221], ["O", 0.6993, 0.6255, 0.9102], ["Ge", 0.6678, 0.6724, 0.6612], ["O", 0.4881, 0.8594, 0.6978], ["O", 0.3503, 0.0715, 0.9028], ["Ge", 0.6599, 0.0166, 0.7039], ["Ge", 0.2953, 0.0453, 0.866], ["Ge", 0.5506, 0.5884, 0.7255], ["O", 0.5097, 0.5124, 0.6483], ["O", 0.0017, 0.02, 0.6474], ["O", 0.496, 0.1419, 0.7531], ["Mg", 0.4941, 0.8233, 0.9423], ["O", 0.161, 0.6497, 0.9157], ["O", 0.841, 0.1877, 0.9632], ["Ge", 0.3366, 0.8415, 0.6708], ["Mg", 0.327, 0.3256, 0.6782], ["Ge", 0.1752, 0.4916, 0.938], ["O", 0.998, 0.6124, 0.8599], ["O", 0.6783, 0.3304, 0.9638], ["O", 0.6868, 0.6009, 0.8106], ["Mg", 0.8621, 0.7646, 0.827], ["Mg", 0.2813, 0.2359, 0.8059], ["Ge", 0.1284, 0.7343, 0.8859], ["O", 0.4422, 0.2655, 0.7022], ["O", 0.2989, 0.471, 0.9157], ["O", 0.3293, 0.1709, 0.6479], ["O", 0.0276, 0.4731, 0.8082], ["O", 0.2812, 0.855, 0.8031], ["O", 0.1404, 0.4026, 0.7544], ["O", 0.6633, 0.8211, 0.6462], ["O", 0.6779, 0.3109, 0.8585], ["Mg", 0.399, 0.9433, 0.732], ["Mg", 0.3512, 0.3404, 0.937], ["O", 0.5172, 0.538, 0.8606], ["O", 0.3615, 0.463, 0.8077], ["Ge", 0.6768, 0.5006, 0.941], ["O", 0.8504, 0.1708, 0.6458], ["O", 0.7167, 0.1961, 0.912], ["O", 0.5355, 0.3553, 0.9182], ["O", 0.1891, 0.6902, 0.6969], ["Mg", 0.338, 0.7678, 0.8316], ["Mg", 0.1763, 0.0032, 0.9399], ["O", 0.3437, 0.2861, 0.7639], ["Ge", 0.9835, 0.0408, 0.7863], ["Mg", 0.1644, 0.9975, 0.6745], ["Mg", 0.1507, 0.5116, 0.6735], ["Ge", 0.1388, 0.8485, 0.7849], ["O", 0.6643, 0.3232, 0.6474], ["O", 0.944, 0.3112, 0.8614], ["O", 0.9576, 0.7287, 0.7931], ["O", 0.0182, 0.8373, 0.7009], ["O", 0.0167, 0.011, 0.964], ["O", 0.7023, 0.042, 0.859], ["Mg", 0.9822, 0.1421, 0.9381], ["Mg", 0.8872, 0.8971, 0.7139], ["O", 0.132, 0.0146, 0.7944], ["Mg", 0.5067, 0.1614, 0.9341], ["O", 0.824, 0.6447, 0.9643], ["O", 0.1842, 0.844, 0.6472], ["O", 0.4953, 0.9973, 0.9609], ["O", 0.1708, 0.3388, 0.9634], ["Ge", 0.0668, 0.7225, 0.7185], ["O", 0.1206, 0.159, 0.6948], ["O", 0.6703, 0.1794, 0.6956], ["O", 0.8662, 0.2252, 0.7636], ["O", 0.6525, 0.8239, 0.9623], ["O", 0.5229, 0.6611, 0.757], ["O", 0.1652, 0.3335, 0.6477], ["O", 0.851, 0.9544, 0.9127], ["O", 0.5218, 0.4926, 0.9634], ["Ge", 0.8476, 0.3363, 0.9392], ["O", 0.8169, 0.6661, 0.6471], ["O", 0.6274, 0.0672, 0.8037], ["O", 0.5348, 0.7751, 0.8268], ["O", 0.5374, 0.7735, 0.9007], ["O", 0.6191, 0.4736, 0.7415], ["Ge", 0.9966, 0.1729, 0.6688], ["O", 0.155, 0.8338, 0.9636], ["Mg", 0.5, 0.1667, 0.6725], ["Ge", 0.6815, 0.9593, 0.8238], ["Ge", 0.9984, 0.9588, 0.8897], ["Mg", 0.7962, 0.5385, 0.7706], ["O", 0.3223, 0.6801, 0.6488], ["Ge", 0.7616, 0.2203, 0.8738], ["Mg", 0.3861, 0.5859, 0.8821], ["O", 0.3829, 0.486, 0.7086], ["O", 0.0456, 0.8208, 0.9063], ["O", 0.9982, 0.3199, 0.6918], ["O", 0.192, 0.8454, 0.7476], ["O", 0.932, 0.578, 0.7369], ["O", 0.6255, 0.006, 0.7441], ["Ge", 0.5272, 0.5863, 0.8227], ["Ge", 0.0223, 0.3446, 0.7837], ["O", 0.3335, 0.9814, 0.6932], ["Mg", 0.8288, 0.3264, 0.6702], ["Mg", 0.0253, 0.2255, 0.7272], ["O", 0.8281, 0.9372, 0.8101], ["O", 0.7031, 0.3289, 0.7855], ["O", 0.0044, 0.4966, 0.9648], ["O", 0.2363, 0.5829, 0.8544]]}, "definitions": "The barrier for holes is the channel's valence edge less the insulator's, and that for electrons is the insulator's conduction edge less the channel's. By our own rule, the glass's valence edge passes over one filled level for every 20 anions, which in oxides usually puts it 0.2 to 0.7 eV under the highest, and with nitrogen can put it further. Its conduction edge passes over up to as many empty levels that are spread over fewer than ten atoms.", "run_times": ["r²SCAN and HSE06 on the channel's crystal (8 atoms): 8 s on 16 vCPUs (Intel Xeon).", "melt, quench and vibrations of the glass with PET-MAD, 6 runs (120 atoms): 2,277 to 2,876 s each on 4 vCPUs (AMD EPYC).", "r²SCAN relaxation of the glass in the DFT code, 6 runs (120 atoms): 166 to 656 s each on 16 vCPUs (AMD EPYC, Intel Xeon).", "levels of the glass in the DFT code, once with HSE06 and twice with dielectric-dependent PBE0, 6 runs (120 atoms): 335 to 704 s each on 16 vCPUs (AMD EPYC).", "melt and quench of the insulator on the channel with PET-MAD, 10 runs (290 atoms): 1,160 to 1,553 s each on 16 vCPUs (AMD EPYC).", "r²SCAN relaxation of the stack in the DFT code, 10 runs (386 atoms): 234 to 552 s each on 16 vCPUs (Intel Xeon)."]}